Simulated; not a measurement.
{"formula": "Ag2Al2Te3S", "space_group": "C2", "property": "surface energy and band edges", "of": {"face": "(1 1 0)", "terminations": ["S, with Al at 0.39 Å beneath it as cut", "Ag, with Te at 0.76 Å beneath it as cut"]}, "method": {"name": "r²SCAN+rVV10 on a slab, with HSE06 for the band edges that are marked so", "program": "dft", "known_error": "In our tests on ten faces, ionisation energies were on average 0.4 eV off in HSE06 and 0.8 in r²SCAN, and up to 1.1 and 1.7 too low (MgO), and seven faces' affinities 0.3 and 0.4 eV off on average, and up to 0.9 and 1.2; the surface energy is untested."}, "notes": ["The cut breaks 5.0 Ag–S (2.55 Å), 2.5 Ag–Te (2.79 Å) and 2.5 Al–Te (2.61 Å) bonds per nm², for the two new faces together.", "The slab's two sides differ, so its energy and stress are their means, and any pair of numbers is in the order of the terminations.", "The slab is bare and stoichiometric. A learned potential (PET-OMat) chose its cut and starting positions, from which r²SCAN+rVV10 relaxed it, with its middle held. A reconstruction may have been missed.", "The values leave out spin–orbit coupling.", "The remaining notes are on the crystal's structure and ground state.", "r²SCAN+rVV10 puts Cu's and Ag's filled d levels too high, so such a compound's gap is typically 0.6 to 1.1 eV too narrow, and can close."], "caution": "Some of these results are doubtful; see the notes after them.", "structure": {"cell": {"a": 12.931, "b": 6.252, "c": 6.12, "beta": 116.75}, "sites": [["Ag", "4c", 0.1121, 0, 0.8313], ["Al", "4c", 0.1183, 0.4647, 0.3849], ["Te", "2a", 0, 0.7032, 0], ["Te", "4c", 0.2476, 0.2207, 0.2635], ["S", "2b", 0, 0.2751, 0.5]], "relaxed_in": "r²SCAN+rVV10", "starting_structure": "a calculated one, made by putting other elements into a structure from the Materials Project or the Crystallography Open Database and relaxing it with the learned potential PET-OMat", "slab": {"atoms": 32, "thickness_A": 22.0, "surface_cell": {"a": 6.12, "b": 7.18, "gamma": 113.9}}}, "values": {"mean_surface_energy_J_per_m2": 0.46, "ionisation_energy_eV": [5.57, 5.4], "electron_affinity_eV": [3.87, 3.7], "ionisation_energy_hse06_eV": [5.89, 5.66], "electron_affinity_hse06_eV": [3.73, 3.5], "mean_tensile_surface_stress_averaged_over_directions_N_per_m": -0.1, "outer_atoms_move_out_from_slab_middle_A": [{"S": -0.19}, {"Ag": -0.92}]}, "ground_state": {"method": "r²SCAN+rVV10", "program": "dft", "energy_above_hull_meV_per_atom": 37, "magnetic_order": "none"}, "notes_on_the_results": {"notes": ["Those differ slightly, which adds to the error of any difference between the runs, and can by itself fail a check.", "Relaxing moves Ag atoms by up to 1.3 Å, so the values are of a face that has rearranged, and may no longer end as it was cut.", "Another cut of this face gives 0.45 J/m², as the mean of its two sides."]}, "run_times": {"this_property": ["The learned potential PET-OMat, first guess at the structure, which DFT may not use (8 atoms): 7 s on 4 vCPUs (AMD EPYC).", "The learned potential PET-OMat, screening and relaxations of candidate slabs, 3 runs (at most 128 atoms): from 68 s (1 face) to 8.5 min (15 faces) on 16 vCPUs (AMD EPYC), summing to 12 min.", "r²SCAN+rVV10 single point, 13 runs: from 8 s (8 atoms, 54 k-points) to 1.7 min (24 atoms, 12 k-points, cell with vacuum) on 4 vCPUs, summing to 9.5 min.", "r²SCAN+rVV10 single point, 3 runs (cell with vacuum): from 14 s (24 atoms, 12 k-points) to 29 s (40 atoms, 9 k-points) on 16 vCPUs (AMD EPYC), summing to 68 s.", "r²SCAN+rVV10 relaxation in a fixed cell, 3 runs (24 atoms, 9 k-points, cell with vacuum): from 46 s (5 steps) to 2.0 min (6 steps) on 4 vCPUs, summing to 3.7 min.", "r²SCAN+rVV10 relaxation in a fixed cell, 3 runs (9 k-points, cell with vacuum): from 37 s (24 atoms, 7 steps) to 1.8 min (32 atoms, 5 steps) on 16 vCPUs, summing to 3.2 min.", "r²SCAN+rVV10 relaxation in a fixed cell (24 atoms, 9 k-points, cell with vacuum, 7 steps): 5 s on one H100 GPU.", "r²SCAN+rVV10 single point with band energies, 5 runs (bands at 20 k-points, cell with vacuum): from 47 s to 71 s (both of those: 32 atoms, 12 k-points) on 16 vCPUs (AMD EPYC), summing to 4.7 min.", "HSE06 single point with band energies (8 atoms, 50 k-points, bands at 4 k-points): 21 s on 16 vCPUs (AMD EPYC).", "r²SCAN+rVV10 single point with band energies, 2 runs (8 atoms, bands at 1 k-point): 7 s (50 k-points) and 8 s (32 k-points) on 4 vCPUs.", "HSE06 single point (24 atoms, 4 k-points, cell with vacuum): 5.2 min on 16 vCPUs (AMD EPYC).", "r²SCAN+rVV10 relaxation in a fixed cell, 3 runs (9 k-points, cell with vacuum): from 34 s (32 atoms, 5 steps) to 49 s (40 atoms, 6 steps) on 16 vCPUs (AMD EPYC), summing to 2.1 min.", "r²SCAN+rVV10 single point, 3 runs (cell with vacuum): from 17 s to 28 s (both of those: 32 atoms, 12 k-points) on 16 vCPUs (AMD EPYC), summing to 66 s.", "r²SCAN+rVV10 single point, 4 runs (24 atoms, 4 k-points, cell with vacuum): 22 to 25 s each on 4 vCPUs (AMD EPYC), summing to 92 s.", "HSE06 single point, 4 runs (24 atoms, 4 k-points, cell with vacuum): 23 to 33 s each on 16 vCPUs (AMD EPYC), summing to 2.0 min.", "Together these used 9.5 vCPU-hours and 5 s of an H100.", "These runs were for 5 cuts of its faces together."]}}